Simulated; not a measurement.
{"formula": "K2Cu2NpSe4", "space_group": "C2/m", "property": "magnetic ground state among collinear orders", "method": {"name": "r²SCAN+rVV10", "program": "dft", "known_error": "On compounds of Ce, Yb and the actinides in our tests, it told rightly whether a magnet has a net moment or is an antiferromagnet in 29 of 41, and gave moments to 30 of 43 that have no magnetic order."}, "notes": ["The moments are spins alone, and a site's is that within a sphere whose radius is about 0.4 of its atom's shortest bond.", "A label such as Se1 counts that element's sites, in the structure's order.", "A partly filled 5f shell has several states in r²SCAN, and a calculation can end in one that is up to 0.1 eV per atom above the lowest, with another gap and another ranking of the magnetic orders.", "The moments on neptunium are the spins alone, without the orbital moment, which opposes the spin and is usually as large or larger. The real moments on neptunium, and their order, may be quite different, or they may vanish.", "r²SCAN puts the filled 5f levels of neptunium too high and the empty ones too low, so the real gap may be much wider than r²SCAN's."], "caution": "Some of these results are doubtful; see the notes after them.", "values": {"magnetic_order": "antiferromagnetic", "kind_of_order_is_decided_in_this_method": false, "net_moment_μB_per_formula_unit": 0.0, "site_moments_μB": {"Cu": [0.03, -0.03], "Np": [3.12, -3.12], "Se1": [0.04, -0.04], "Se2": [0.04, -0.04]}, "list_of_orders": [{"order": "the ground state's order (spins opposed in none of the Np–Np pairs at 4.07 Å, all at 7.65 Å and none at 7.79 Å)", "energy_meV_per_magnetic_atom": -1.6}, {"order": "spins opposed in all of the Np–Np pairs at 4.07 Å, half at 7.65 Å and all at 7.79 Å", "energy_meV_per_magnetic_atom": -1.3}, {"order": "spins opposed in none of the Np–Np pairs at 4.07 Å, all at 7.65 Å and all at 7.79 Å", "energy_meV_per_magnetic_atom": -1.3}, {"order": "spins opposed in none of the Np–Np pairs at 4.07 Å, none at 7.65 Å and all at 7.79 Å", "energy_meV_per_magnetic_atom": -1.2}, {"order": "parallel spins", "energy_meV_per_magnetic_atom": 0}]}, "structure": {"cell": {"a": 14.753, "b": 4.066, "c": 7.793, "beta": 109.86}, "sites": [["K", "4i", 0.1354, 0, 0.5627], ["Cu", "4i", 0.3174, 0, 0.0113], ["Np", "2a", 0, 0, 0], ["Se", "4i", 0.2011, 0, 0.1812], ["Se", "4i", 0.4788, 0, 0.2396]], "relaxed_in": "r²SCAN+rVV10", "starting_structure": "a calculated one from the Alexandria database"}, "ground_state": {"method": "r²SCAN+rVV10", "program": "dft", "energy_above_hull_meV_per_atom": 0}, "notes_on_the_results": {"notes": ["By their coarse meshes of k-points, the list's energies can be several meV off.", "The magnetic order is undecided, since the lowest states are too close to rank with confidence. One of them has a net moment of 3.0 μB per formula unit, and the values are for another. Spins are parallel out to 4.07 Å, and opposed in all of the Np–Np pairs at 7.65 Å and in none at 7.79 Å. The spins form alternating (100) layers, 6.9 Å apart.", "This is the lowest state found from six collinear starts. The list's distances and energies, per Np, are from rougher runs with fewer k-points, on the structure relaxed from parallel spins. With the full k-points, and relaxed only where that promised a gain, this state lies 1.0 meV per Np below parallel spins. Relaxing this order promised next to no gain, so its structure is the one to which the parallel start relaxed. The gap depends on the order: in r²SCAN+rVV10 and on the same k-points, another state, with a net moment of 3.0 μB per formula unit, has a gap that is 0.10 eV narrower. In the rougher runs, an opposed order at −1.3 meV per Np has a gap in r²SCAN+rVV10 that is 0.17 eV wider than parallel spins'. The list leaves out further states, from +0.1 up.", "Its bands and formation energy have no values with spin–orbit coupling, since the further runs for that didn't find the crystal's gap again, even without the coupling.", "The sizes of their spin moments in μB with the coupling, and in brackets without it, are: Np 2.93 (3.12)."]}}